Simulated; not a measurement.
{"formula": "SiNF", "space_group": "Pmn2_1", "property": "electric field gradients and quadrupole couplings", "method": {"name": "r²SCAN+rVV10", "program": "dft", "known_error": "In our tests on 74 crystals, 83 quadrupole couplings of various elements lay typically 10% from the measured ones, and within 25% four times in five, though small ones can be far off."}, "notes": ["The gradients are for atoms at rest. Vzz is the tensor's principal value of largest size. A coupling is the size of eQVzz/h, for the isotope's tabulated quadrupole moment Q (Stone, IAEA, INDC(NDS)-0833, 2021).", "The remaining notes are on the crystal's structure and ground state.", "The gap in r²SCAN+rVV10 is typically 20 to 30% too narrow, by our tests."], "caution": "The crystal's structure or ground state is in some doubt; see the notes after the results.", "structure": {"cell": {"a": 2.892, "b": 4.823, "c": 4.829}, "sites": [["Si", "2a", 0, 0.1114, 0], ["N", "2a", 0, 0.984, 0.3332], ["F", "2a", 0, 0.4399, 0.0243]], "relaxed_in": "r²SCAN+rVV10", "starting_structure": "a calculated one from the Alexandria database"}, "values": {"sites": {"Si": {"Vzz_1e21_V_per_m2": 1.79, "asymmetry": 0.45}, "N": {"Vzz_1e21_V_per_m2": -5.55, "asymmetry": 0.02, "Vzz_axis": "at 86° to its shortest bond (to Si)", "isotope": "14N", "quadrupole_coupling_size_MHz": 2.74, "highest_NQR_line_MHz": 2.07}, "F": {"Vzz_1e21_V_per_m2": 11.0, "asymmetry": 0.09}}}, "ground_state": {"method": "r²SCAN+rVV10", "program": "dft", "energy_above_hull_meV_per_atom": 13, "magnetic_order": "none"}, "notes_on_the_results": {"notes": ["Among the atoms of N, Vzz lies along 2 different directions.", "By Löwdin's projections, N's p orbital along the axis of Vzz holds 1.72 electrons, and the two across it 1.47 each on average. These counts move charge from anions to cations, so they compare only between sites with like neighbours, and to about 0.03 electron. In our tests such counts followed large changes of a gradient, but not always those of about 10%.", "The remaining notes are on the crystal's structure and ground state.", "The crystal lies 13 meV per atom above another structure of this formula, one from our own calculations in space group Pca2_1."]}, "run_times": {"this_property": ["r²SCAN+rVV10 single point with electric field gradients (6 atoms, 576 k-points): 5 s on 4 vCPUs (AMD EPYC).", "r²SCAN+rVV10 single point (6 atoms, 576 k-points): 9 s on 4 vCPUs (AMD EPYC).", "Together these used 56 vCPU-seconds."]}}